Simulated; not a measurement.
{"formula": "YCr2O6", "space_group": "P-31m", "property": "magnetocrystalline anisotropy and orbital moments", "method": {"name": "r²SCAN with spin–orbit coupling, by second variation with a local stand-in for r²SCAN's exchange–correlation kernel in the spins' response", "program": "dft", "known_error": "On 20 ferromagnetic metals in our tests, given their measured structures and orders, it had the measured easy direction for 15 and the anisotropy constant within a factor of two for 10, but another order can reverse its sign."}, "notes": ["The finest k-mesh has 4,096 points, with 67 empty bands and a smearing of 0.1 eV.", "The remaining notes are on the crystal's structure and ground state.", "r²SCAN+U can choose the wrong magnetic order, or give one to a crystal that really has none."], "caution": "The crystal's structure or ground state is in some doubt; see the notes after the results.", "values": {"anisotropy_constant_MJ_per_m3": null}, "structure": {"cell": {"a": 4.946, "c": 4.793}, "sites": [["Y", "1a", 0, 0, 0], ["Cr", "2d", "1/3", "2/3", 0.5], ["O", "6k", 0.3721, 0, 0.2838]], "relaxed_in": "r²SCAN+U (U = 1 eV on Cr)", "starting_structure": "a calculated one from the Open Quantum Materials Database"}, "ground_state": {"method": "r²SCAN+U", "program": "dft", "energy_above_hull_meV_per_atom": 102, "magnetic_order": "ferromagnetic"}, "notes_on_the_results": {"notes": ["None of the figures below is given as a value, since it is an oxide or a halide that comes out as a metal, which is often false and then spoils the anisotropy.", "Spin–orbit coupling is added to the collinear state by second variation. In r²SCAN the spin moments within atomic spheres are Cr 1.49, O −0.10 μB. This calculation leaves out the U, so its moments and gap differ from the ground state's. The net spin moment gives μ₀M = 0.34 T.", "The easy axis comes out as c. Spins at right angles to it, along [1 −1 0], cost 0.0098 meV per magnetic atom more, so K = 0.0309 MJ/m³, to within about 0.0027 from the k-points and their smearing.", "Orbital moments within atomic spheres, in second variation, with the spins along c and then along [1 −1 0], and positive where parallel to the atom's spin: Cr −0.033 and −0.033 μB.", "The remaining notes are on the crystal's structure and ground state.", "The Cr ions lie on a symmetry axis and, by a rough count from the net moment, may have their d level partly filled, and no run started from a Jahn–Teller distortion that alternates from ion to ion. So r²SCAN+U could have missed a gap that needs such a distortion, or an order of the orbitals or charges.", "The crystal comes out as a metal with its U, which suits insulators: a U favours moments, and an order of charges or orbitals that would open a gap can be missed."]}, "run_times": {"this_property": ["r²SCAN single point with force-theorem magnetic anisotropy, 2 runs (9 atoms, 8×8×8 k-mesh, spin-polarised): 18 s and 1.7 min (16×16×16 k-mesh for the non-self-consistent bands) on 16 vCPUs (Intel Xeon).", "pymatgen, Ewald sums of magnetic dipoles: 1 s on 4 vCPUs (AMD EPYC).", "Together these used 32 vCPU-minutes."]}}